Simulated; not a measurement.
{"formula": "LaBi3Ti3O12", "space_group": "Pc", "property": "large polarons", "method": {"name": "r²SCAN, by Fröhlich's model and Feynman's solution of it, from the band masses, the Born charges and the vibrations at Γ", "program": "dft", "known_error": "In our tests on six simple semiconductors and halides, the electrons' coupling lay within 20% of the value that follows from measurements in five (listed by Devreese, arXiv:cond-mat/0004497) and was half of it in CuCl (whose measured phonon we took from memory), and holes, edges of d or f bands and compounds of Pb, Bi or Po weren't tested."}, "notes": ["Spin–orbit coupling is left out. Where an edge is made of the levels of Bi, other than s levels, it can change that carrier's mass severalfold, and the other values change with the mass.", "Masses are in electron masses, at the polar phonons' energy from each band edge, and α is the Fröhlich coupling. The model leaves out short-range forces, which can trap a carrier whatever its α.", "Here k is in the reciprocal vectors of the cell that is given."], "structure": {"cell": {"a": 16.846, "b": 5.402, "c": 5.427, "beta": 98.96}, "sites": [["La", "2a", 0.0004, 0.2475, -0.0105], ["Bi", "2a", 0.2645, 0.2603, 0.1835], ["Bi", "2a", 0.5552, 0.2296, 0.3373], ["Bi", "2a", 0.7089, 0.2717, 0.917], ["Ti", "2a", 0.129, 0.2508, 0.5686], ["Ti", "2a", 0.388, 0.2464, 0.6951], ["Ti", "2a", 0.8743, 0.2514, 0.4296], ["O", "2a", 0.0153, 0.2063, 0.4981], ["O", "2a", 0.1158, 0.4556, 0.2483], ["O", "2a", 0.141, 0.0432, 0.8481], ["O", "2a", 0.2478, 0.319, 0.5858], ["O", "2a", 0.3533, 0.0283, 0.9398], ["O", "2a", 0.3766, 0.4522, 0.375], ["O", "2a", 0.4922, 0.1967, 0.7401], ["O", "2a", 0.6311, 0.4911, 0.6027], ["O", "2a", 0.6314, 0.0095, 0.1016], ["O", "2a", 0.7688, 0.3006, 0.3683], ["O", "2a", 0.8901, 0.0072, 0.178], ["O", "2a", 0.9074, 0.4961, 0.6953]], "relaxed_in": "r²SCAN", "starting_structure": "a calculated one from the Materials Project"}, "values": {"electron_frohlich_coupling": null, "electron_polaron_binding_meV": null, "electron_polaron_mass_m_e": null, "hole_frohlich_coupling": 6.24, "hole_polaron_binding_meV": null, "hole_polaron_mass_m_e": null, "mean_longitudinal_polar_phonon_meV": 61}, "ground_state": {"method": "r²SCAN", "program": "dft", "energy_above_hull_meV_per_atom": 0, "magnetic_order": "none"}, "notes_on_the_results": {"notes": ["ε∞ is 5.99 and ε₀ is 87.1, and 1/ε∞ − 1/ε₀, as a mean over directions, is 0.155. The longitudinal polar modes that screen most lie between 24 and 99 meV. One mean stands for them only roughly.", "Electrons, at Γ: by our interpolation, one of their bands is flat, or curves the other way, in some direction, so no mass is given, and the model isn't applied.", "Holes, at a point near k = (0, 0.2, 0): the conductivity mass is 5.7, and α uses ⟨√m⟩² = 6.3. Summed over the polar modes, α is 6.24, and with a mean phonon of 60 meV the length √(ħ/2mω) is 3.2 Å. The polaron is bound by 421 meV, and its mass is 110. With the band's anisotropy, the coupling adds to the polaron's mass, to first order, as α = 9.33 would in a round band. By direction and band, the masses run from about 1.4 to 96 or more, so one mass stands for them only roughly. The polaron's binding and mass count as no value, since so strongly coupled a carrier may well trap itself and hop, which a large polaron's model doesn't describe. Another valley at a point near k = (0.33, 0.5, −0.45), 0.07 eV further from the gap, is left out.", "Each band within 0.12 eV of an edge is calculated out to 0.4 Å⁻¹ from it, and interpolated smoothly between the calculated directions. The conductivity mass is from the carriers' mean squared speed in those bands, by Boltzmann's weights. Their kT is set to two fifths of the phonons' energy, so that a parabolic band's current would be carried at that energy.", "For the coupling and the range of masses, a band is taken as a parabola in each direction, which understates α and the polaron's mass where it flattens further out. Where it doesn't reach the phonons' energy, the parabola is fitted where it comes nearest to that, and is rough. In the coupling, a split-off band counts by its Boltzmann factor at 300 K, or is left out if it's over 0.04 eV away and flat in some direction. A polaron's mass is the conductivity mass times the factor that Feynman's whole solution gives for the ellipsoid that best fits its band.", "The remaining notes are on the crystal's structure and ground state.", "Without spin–orbit coupling, a wide gap in r²SCAN of an oxide of Bi is typically within about 10% of the measured edge of absorption."]}, "run_times": {"this_property": ["r²SCAN DFPT Γ-point phonons, permittivity and Born charges with their ground state (38 atoms, 40 k-points, further k-points of its own for the field's response): 4.7 min on 16 vCPUs (AMD EPYC).", "r²SCAN DFPT Γ-point phonons with their ground state (38 atoms, 120 k-points): 27 min on 16 vCPUs (AMD EPYC).", "r²SCAN single point with band energies, 5 runs (38 atoms, 24 k-points): from 12 s (bands at 16 k-points) to 2.5 min (bands at 196 k-points) on 16 vCPUs, summing to 6.2 min.", "r²SCAN single point with band energies (38 atoms, 24 k-points, bands at 169 k-points): 4.8 min on 16 vCPUs (Intel Xeon).", "Together these used 11 vCPU-hours."]}}